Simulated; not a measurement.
{"subject": "Diffusion of Ru in place of Ni, with one Ni vacancy, along the Σ3 (112)[1-10] symmetric tilt boundary of NiAl (CsCl type)", "series": ["Vacancies, alone or with a guest, diffusing along the Σ3 (112)[1-10] symmetric tilt boundary of NiAl (CsCl type), in which the moving element changes", "Diffusion of Ru in place of Ni, with one Ni vacancy, along grain boundaries of NiAl (CsCl type), in which the boundary changes"], "method": "Plane-wave PAW r²SCAN, at a cutoff of 480 eV, with no spin–orbit coupling, zero-point energy, tunnelling or entropy. The periodic cell has 176 sites and one defect, 9.5 Å from its images. Its size is fixed, as are the atoms at its second boundary, 13.0 Å away. The perfect crystal's cell has 128 sites, and meshes that are about as dense. A learned potential proposed the defect's forms and the hops between them, some of several atoms at once, within about 4.5 Å of the boundary. An optimiser of ours then relaxed on r²SCAN's forces the forms that might be lowest, and the forms and saddles of the lowest routes, aiming at 0.03 eV/Å, on 5 k-points and with a Gaussian smearing of 0.25 eV. Those runs had no spin. It passed by those of the host's hops that the potential, corrected by the case's DFT results, put about 0.3 eV or more under their route's top. For some lesser hop it found only a path that stays under the route's top, and no saddle. Hops in which atoms pass from site to site in a ring round the cell, or that take an antisite about half its width from the rest of the defect, were left out. Each relaxed hop was traced from end to end, in steps that move no atom by more than about 1 Å, so a short one may have no points but its ends and its top. No frequencies were calculated. Each energy is a single point on 29 k-points, with a search for lower electronic states, extrapolated from a smearing of 0.15 eV. There the program solves a few k-points and interpolates to the rest, and the search's trials take a coarser mesh. The other methods are such single points on r²SCAN's deciding structures, on 29 k-points, scaled to their own volume of NiAl: PBEsol (360 eV, lengths × 0.9993) and RPBE (360 eV, lengths × 1.0186). Lengths, charges and moments are r²SCAN's. A route is a chain of hops that carries Ru on without end, at least partly along the named direction, and its migration barrier is its highest point over that defect's lowest form. A guest and its vacancy or extra atom travel together, within about half the cell's width, so routes on which they part are left out. Of the host's atoms only Ni was sent from site to site, so forms and routes with antisites weren't sought, though any that turned up count. They could raise or lower the barrier. Each migration barrier counts from the lowest state in its own cell, so where the boundary binds the mover it can have a higher one than the crystal and still carry more.", "known_errors": "In random cases without a gap, a second search, twice as hard and on another potential, changed the easiest direction's value by 0.03 eV on average (2% of the mean value), and by over 0.1 eV in 4 of 32, and the other direction's by 0.02 eV on average (1% of the mean value), and by over 0.1 eV in 3 of 32. In tests, mostly of metals' grain boundaries, a new search in a cell of about twice the area changed the easiest direction's value by 0.15 eV on average (8% of the mean value), and by over 0.1 eV in 7 of 12, and the other direction's by 0.13 eV on average (6% of the mean value), and by over 0.1 eV in 3 of 11. One ordered boundary or interface at 0 K isn't a real one, which is more disordered and has many routes. ", "lab_check": "Too few measurements could be compared to pass or fail our migration barriers in conducting compounds. The mean error of r²SCAN was 1.56 eV for 3 loosely measured activation energies of guests in films of TiN (205% of their size, with all of ours too high). Such measurements disagree widely, and a film may have open gaps between its grains.", "clean_boundary": {"method": "r²SCAN", "crystal": "CsCl type", "sigma": 3, "disorientation_deg": 60.0, "energy_J_m2": 0.427, "excess_volume_A": 0.12, "roomiest_hole_radius_A": 1.81, "roomiest_hole_radius_in_the_bulk_A": 1.6, "repeat_in_coincidence_cells": 1, "found_by": "A search of 1,011 trials on interatomic potentials, ranked by the learned PET-MAD, varied the grains' slide, the boundary's number of atoms and its repeat, at the crystal's composition. r²SCAN relaxed the lowest candidates, and this is the lowest of those that ended soundly, or the simplest that ties with it."}, "doubts": ["Some of these results are doubtful; see the notes after them."], "in_the_perfect_crystal": [{"defect": "Ru in place of Ni, with one Ni vacancy", "searched": {"PET-MAD": {"starts": 20, "forms": 4, "paths": 13}, "r²SCAN": {"forms": 4, "paths": 1}}, "forms": [{"form": "A", "Ru": {"neighbours_A": {"Al": [2.51, 2.51, 2.51, 2.51, 2.51, 2.51, 2.51, 2.51], "Ni": [2.84, 2.84, 2.86, 2.86, 2.86, 2.86]}, "next_atom_beyond_those_A": 4.07, "Voronoi_volume_A3": 12.1, "from_the_nearest_Ni_site_A": 0.0, "Bader_charge_e": -3.14}, "emptiest_Ni_site_before_it_was_emptied": {"neighbours_A": {"Al": [2.48, 2.48, 2.48, 2.48, 2.48, 2.48, 2.48, 2.48], "Ni": [2.86, 2.86, 2.86, 2.86, 2.86, 2.86]}, "next_atom_beyond_those_A": 4.05, "Voronoi_volume_A3": 11.7}, "nearest_atom_to_that_site_now_A": 2.42, "Ru_to_that_A": 5.73, "over_the_lowest_form_eV": {"r²SCAN": 0.0}}, {"form": "B", "Ru": {"neighbours_A": {"Al": [2.51, 2.52, 2.52, 2.52, 2.52, 2.52, 2.52, 2.53], "Ni": [2.85, 2.85, 2.85, 2.85, 2.87, 2.87]}, "next_atom_beyond_those_A": 4.04, "Voronoi_volume_A3": 12.1, "from_the_nearest_Ni_site_A": 0.02, "Bader_charge_e": -3.11}, "emptiest_Ni_site_before_it_was_emptied": {"neighbours_A": {"Al": [2.48, 2.48, 2.48, 2.48, 2.48, 2.48, 2.48, 2.48], "Ni": [2.86, 2.86, 2.86, 2.86, 2.86, 2.86]}, "next_atom_beyond_those_A": 4.05, "Voronoi_volume_A3": 11.7}, "nearest_atom_to_that_site_now_A": 2.42, "Ru_to_that_A": 4.03, "over_the_lowest_form_eV": {"r²SCAN": 0.09}}, {"form": "C", "Ru": {"neighbours_A": {"Al": [2.49, 2.5, 2.5, 2.5, 2.51, 2.51, 2.51, 2.51], "Ni": [2.84, 2.85, 2.85, 2.85, 2.85]}, "next_atom_beyond_those_A": 4.04, "Voronoi_volume_A3": 12.1, "from_the_nearest_Ni_site_A": 0.05, "Bader_charge_e": -3.55}, "emptiest_Ni_site_before_it_was_emptied": {"neighbours_A": {"Al": [2.48, 2.48, 2.48, 2.48, 2.48, 2.48, 2.48, 2.48], "Ni": [2.86, 2.86, 2.86, 2.86, 2.86, 2.86]}, "next_atom_beyond_those_A": 4.05, "Voronoi_volume_A3": 11.7}, "nearest_atom_to_that_site_now_A": 2.42, "Ru_to_that_A": 2.91, "over_the_lowest_form_eV": {"r²SCAN": 0.19}}], "main_hops": [{"hop": 1, "between_forms": ["C", "C"], "atoms_that_move_A": [["Ru", 2.97]], "Ru_at_the_top": {"neighbours_A": {"Al": [2.34, 2.34, 2.34, 2.34]}, "next_atom_beyond_those_A": 3.17, "Voronoi_volume_A3": 15.9}, "top_over_its_two_ends_eV": {"r²SCAN": [3.34, 3.34]}, "top_over_the_lowest_form_eV": {"r²SCAN": 3.53}}], "lowest_route_in_any_direction": {"hops_in_a_repeat": 5, "repeat_A": 2.86, "highest_hop": 1, "migration_barrier_eV": {"r²SCAN": 3.53, "PBEsol": 3.4, "RPBE": 3.14}}}], "at_the_boundary": [{"defect": "Ru in place of Ni, with one Ni vacancy", "searched": {"PET-MAD": {"starts": 76, "forms": 68, "paths": 224}, "r²SCAN": {"forms": 31, "paths": 12, "further_tops_looked_at": 2}}, "forms": [{"form": "A", "Ru": {"height_A": 0.01, "neighbours_A": {"Al": [2.5, 2.51, 2.54, 2.55, 2.55, 2.56, 2.57, 2.63], "Ni": [2.87, 2.88, 2.9, 2.91, 2.91, 2.92]}, "next_atom_beyond_those_A": 4.05, "Voronoi_volume_A3": 12.7, "from_the_nearest_Ni_site_A": 0.02}, "emptiest_Ni_site_before_it_was_emptied": {"height_A": 2.35, "neighbours_A": {"Al": [2.43, 2.43, 2.47, 2.49, 2.49, 2.5, 2.5, 2.52], "Ni": [2.85, 2.85, 2.89, 2.89, 2.9, 2.9]}, "next_atom_beyond_those_A": 4.01, "Voronoi_volume_A3": 11.8}, "nearest_atom_to_that_site_now_A": 2.31, "Ru_to_that_A": 4.96, "over_the_lowest_form_eV": {"r²SCAN": 0.0}}, {"form": "B", "Ru": {"height_A": 2.38, "neighbours_A": {"Al": [2.47, 2.47, 2.52, 2.52, 2.53, 2.53, 2.54, 2.57], "Ni": [2.87, 2.87, 2.88, 2.88, 2.88, 2.91]}, "next_atom_beyond_those_A": 4.01, "Voronoi_volume_A3": 12.2, "from_the_nearest_Ni_site_A": 0.03}, "emptiest_Ni_site_before_it_was_emptied": {"height_A": 2.35, "neighbours_A": {"Al": [2.43, 2.43, 2.47, 2.49, 2.49, 2.5, 2.5, 2.52], "Ni": [2.85, 2.85, 2.89, 2.89, 2.9, 2.9]}, "next_atom_beyond_those_A": 4.01, "Voronoi_volume_A3": 11.8}, "nearest_atom_to_that_site_now_A": 2.3, "Ru_to_that_A": 4.94, "over_the_lowest_form_eV": {"r²SCAN": 0.02}}, {"form": "C", "Ru": {"height_A": 0.04, "neighbours_A": {"Al": [2.5, 2.51, 2.53, 2.53, 2.54, 2.55, 2.56, 2.57], "Ni": [2.87, 2.88, 2.88, 2.88, 2.88]}, "next_atom_beyond_those_A": 4.04, "Voronoi_volume_A3": 12.6, "from_the_nearest_Ni_site_A": 0.04}, "emptiest_Ni_site_before_it_was_emptied": {"height_A": 2.35, "neighbours_A": {"Al": [2.43, 2.43, 2.47, 2.49, 2.49, 2.5, 2.5, 2.52], "Ni": [2.85, 2.85, 2.89, 2.89, 2.9, 2.9]}, "next_atom_beyond_those_A": 4.01, "Voronoi_volume_A3": 11.8}, "nearest_atom_to_that_site_now_A": 2.31, "Ru_to_that_A": 2.93, "over_the_lowest_form_eV": {"r²SCAN": 0.06}}, {"form": "D", "Ru": {"height_A": 0.02, "neighbours_A": {"Al": [2.49, 2.51, 2.52, 2.52, 2.54, 2.55, 2.55, 2.59], "Ni": [2.84, 2.88, 2.9, 2.91, 2.92]}, "next_atom_beyond_those_A": 4.03, "Voronoi_volume_A3": 12.7, "from_the_nearest_Ni_site_A": 0.06}, "emptiest_Ni_site_before_it_was_emptied": {"height_A": 1.26, "neighbours_A": {"Al": [2.45, 2.45, 2.45, 2.46, 2.51, 2.54, 2.54], "Ni": [2.52, 2.82, 2.85, 2.85, 2.88, 2.88]}, "next_atom_beyond_those_A": 3.54, "Voronoi_volume_A3": 12.0}, "nearest_atom_to_that_site_now_A": 2.32, "Ru_to_that_A": 2.93, "over_the_lowest_form_eV": {"r²SCAN": 0.18}}, {"form": "E", "Ru": {"height_A": 1.21, "neighbours_A": {"Al": [2.48, 2.48, 2.5, 2.54, 2.55, 2.57, 2.58, 3.14], "Ni": [2.61, 2.79, 2.88, 2.88, 2.9]}, "next_atom_beyond_those_A": 3.81, "Voronoi_volume_A3": 13.0, "from_the_nearest_Ni_site_A": 0.18}, "emptiest_Ni_site_before_it_was_emptied": {"height_A": 0.0, "neighbours_A": {"Al": [2.48, 2.48, 2.52, 2.52, 2.55, 2.55, 2.55, 2.55], "Ni": [2.88, 2.88, 2.88, 2.88, 2.89, 2.89]}, "next_atom_beyond_those_A": 4.04, "Voronoi_volume_A3": 12.3}, "nearest_atom_to_that_site_now_A": 2.39, "Ru_to_that_A": 2.76, "over_the_lowest_form_eV": {"r²SCAN": 0.89}}, {"form": "F", "Ru": {"height_A": 2.32, "neighbours_A": {"Al": [2.49, 2.5, 2.51, 2.53, 2.54, 2.55, 2.57, 2.58, 3.08], "Ni": [2.87, 2.88, 2.89, 2.9, 2.95]}, "next_atom_beyond_those_A": 3.96, "Voronoi_volume_A3": 12.6, "from_the_nearest_Ni_site_A": 0.08}, "antisites": ["Al on Ni, 5.0 Å from the empty site", "Ni on Al, 2.5 Å from the empty site"], "element_of_the_empty_site": "Ni", "emptiest_Ni_site_before_it_was_emptied": {"height_A": 1.26, "neighbours_A": {"Al": [2.45, 2.45, 2.45, 2.46, 2.51, 2.54, 2.54], "Ni": [2.52, 2.82, 2.85, 2.85, 2.88, 2.88]}, "next_atom_beyond_those_A": 3.54, "Voronoi_volume_A3": 12.0}, "nearest_atom_to_that_site_now_A": 0.43, "Ru_to_that_A": 2.78, "host_atoms_well_off_their_sites": 2, "over_the_lowest_form_eV": {"r²SCAN": 1.05}}, {"form": "G", "Ru": {"height_A": 1.2, "neighbours_A": {"Al": [2.48, 2.49, 2.54, 2.55, 2.62, 2.64, 2.91, 3.13], "Ni": [2.63, 2.69, 2.78, 2.86, 3.0]}, "next_atom_beyond_those_A": 3.84, "Voronoi_volume_A3": 13.7, "from_the_nearest_Ni_site_A": 2.08}, "antisites": ["Al on Ni, 2.8 Å from the empty site", "Al on Ni, 4.0 Å from the empty site", "Ni on Al, 4.7 Å from the empty site", "Ru on Al, 2.4 Å from the empty site"], "element_of_the_empty_site": "Ni", "emptiest_Ni_site_before_it_was_emptied": {"height_A": 2.35, "neighbours_A": {"Al": [2.43, 2.43, 2.47, 2.49, 2.49, 2.5, 2.5, 2.52], "Ni": [2.85, 2.85, 2.89, 2.89, 2.9, 2.9]}, "next_atom_beyond_those_A": 4.01, "Voronoi_volume_A3": 11.8}, "nearest_atom_to_that_site_now_A": 2.16, "Ru_to_that_A": 2.29, "host_atoms_well_off_their_sites": 3, "over_the_lowest_form_eV": {"r²SCAN": 1.74}}], "main_hops": [{"hop": 1, "between_forms": ["one that isn't listed", "E"], "atoms_that_move_A": [["Ni", 2.85]], "Ni_at_the_top": {"height_A": 0.53, "neighbours_A": {"Al": [2.29, 2.32, 2.34, 2.42], "Ni": [2.39]}, "next_atom_beyond_those_A": 3.06, "Voronoi_volume_A3": 15.3}, "top_over_the_lowest_form_eV": {"r²SCAN": 2.45}}, {"hop": 2, "between_forms": ["F", "G"], "atoms_that_move_A": [["Ru", 2.22], ["Al", 1.82]], "Ru_at_the_top": {"height_A": 1.62, "neighbours_A": {"Al": [2.41, 2.46, 2.56, 2.67, 2.67, 2.9, 2.9, 2.95], "Ni": [2.66, 2.67, 2.92]}, "next_atom_beyond_those_A": 3.22, "Voronoi_volume_A3": 14.6}, "top_over_its_two_ends_eV": {"r²SCAN": [1.44, 0.75]}, "top_over_the_lowest_form_eV": {"r²SCAN": 2.49}}, {"hop": 3, "between_forms": ["one that isn't listed", "E"], "atoms_that_move_A": [["Ni", 2.82]], "Ni_at_the_top": {"height_A": 0.91, "neighbours_A": {"Al": [2.36, 2.36, 2.38, 2.71, 2.85, 2.85, 2.88, 3.03], "Ni": [2.57, 2.57]}, "next_atom_beyond_those_A": 3.34, "Voronoi_volume_A3": 14.6}, "top_over_the_lowest_form_eV": {"r²SCAN": 2.51}}, {"hop": 4, "between_forms": ["C", "one that isn't listed"], "atoms_that_move_A": [["Ru", 2.96]], "Ru_at_the_top": {"height_A": 0.96, "neighbours_A": {"Al": [2.42, 2.42, 2.52, 2.62, 2.89, 2.89, 2.89, 2.9], "Ni": [2.69, 2.69]}, "next_atom_beyond_those_A": 3.31, "Voronoi_volume_A3": 15.1}, "top_over_the_lowest_form_eV": {"r²SCAN": 2.98}}, {"hop": 5, "between_forms": ["D", "E"], "atoms_that_move_A": [["Ru", 2.81]], "Ru_at_the_top": {"height_A": 0.65, "neighbours_A": {"Al": [2.34, 2.35, 2.44, 2.52], "Ni": [2.55]}, "next_atom_beyond_those_A": 3.09, "Voronoi_volume_A3": 15.9}, "top_over_its_two_ends_eV": {"r²SCAN": [2.87, 2.16]}, "top_over_the_lowest_form_eV": {"r²SCAN": 3.05}}], "lowest_route_along_[1-10]": {"hops_in_a_repeat": 16, "repeat_A": {"[1-10]": 4.05, "[11-1]": 0.0}, "highest_hop": 3}, "lowest_route_along_[11-1]": {"hops_in_a_repeat": 14, "repeat_A": {"[1-10]": 0.0, "[11-1]": 4.96}, "highest_hop": 5, "migration_barrier_eV": {"r²SCAN": 3.05, "PBEsol": 2.95, "RPBE": 2.73}}}], "result": {"in the perfect crystal": {"migration_barrier_eV": {"r²SCAN": 3.53, "PBEsol": 3.4, "RPBE": 3.14}}, "along [11-1]": {"migration_barrier_eV": {"r²SCAN": 3.05, "PBEsol": 2.95, "RPBE": 2.73}}, "segregation_energy_eV_negative_if_bound": {"r²SCAN": -0.01, "PBEsol": -0.04, "RPBE": -0.02}, "with_the_segregation_energy_counted": {"about": "That difference plus the segregation energy is the change in the activation energy of the flux that this defect carries, while it's dilute and in equilibrium with the perfect crystal. A strongly bound one soon fills its sites, and then gains less. Another defect may carry more."}, "log10_rates": {"about": "The common logarithm of (kT/h) exp(−E/kT), per second, with that migration barrier as E. The prefactor is assumed, and entropies and correlation are left out, so it may be off by a few powers of ten. It's for a defect that is already there.", "at_100_C": {"perfect crystal": {"r²SCAN": -34.8, "PBEsol": -33.0, "RPBE": -29.5, "spread": 5.3}}, "at_400_C": {"perfect crystal": {"r²SCAN": -13.3, "PBEsol": -12.3, "RPBE": -10.4, "spread": 2.9}}}}, "structures": {"of": "Ru in place of Ni, with one Ni vacancy, at the boundary, relaxed in r²SCAN", "cell_A": [[8.0999, 4.9602, 0.0], [-8.0999, 4.9602, 0.0], [0.0, 0.0, 25.9508]], "boundary_at_z_A": 12.98, "symbols": "Al Al Al Al Al Al Al Al Al Al Al Al Ni Ni Ni Ni Ni Ni Ni Ni Ni Ni Ni Ni Al Al Al Al Al Al Al Al Al Al Al Al Al Al Al Al Al Al Al Al Al Al Al Al Al Al Al Al Al Al Al Al Al Al Al Al Al Al Al Al Al Al Al Al Al Al Al Al Al Al Al Al Al Al Al Al Al Al Al Al Al Al Al Al Al Al Al Al Al Al Al Al Al Al Al Al Ni Ni Ni Ni Ni Ni Ni Ni Ni Ni Ni Ni Ni Ni Ni Ni Ni Ni Ni Ni Ni Ni Ni Ni Ni Ni Ni Ni Ni Ni Ni Ni Ni Ni Ni Ni Ni Ni Ni Ni Ni Ni Ni Ni Ni Ni Ni Ni Ni Ni Ni Ni Ni Ni Ni Ni Ni Ni Ni Ni Ni Ni Ni Ni Ni Ni Ni Ni Ni Ni Ni Ni Ni Ni Ru", "lowest_form_A": [[-1.01, 5.8, 0.0], [-3.04, 7.44, 1.31], [-3.04, 7.44, 24.64], [3.04, 0.83, 0.0], [1.01, 2.48, 1.31], [1.01, 2.48, 24.64], [3.04, 5.8, 0.0], [1.01, 7.44, 1.31], [1.01, 7.44, 24.64], [7.09, 5.8, 0.0], [5.06, 7.44, 1.31], [5.06, 7.44, 24.64], [-1.01, 8.28, 0.0], [-3.04, 9.89, 1.26], [-3.04, 9.89, 24.69], [3.04, 3.32, 0.0], [1.01, 4.93, 1.26], [1.01, 4.93, 24.69], [3.04, 8.28, 0.0], [1.01, 9.89, 1.26], [1.01, 9.89, 24.69], [7.09, 8.28, 0.0], [5.06, 9.89, 1.26], [5.06, 9.89, 24.69], [-1.01, 9.1, 2.38], [-3.04, 5.79, 3.56], [-1.01, 7.45, 4.72], [-3.04, 9.11, 5.92], [-1.02, 5.79, 7.05], [-3.03, 7.45, 8.24], [-1.01, 9.1, 9.42], [-3.04, 5.8, 10.57], [-1.01, 7.48, 11.66], [-3.03, 9.12, 12.97], [-1.01, 7.43, 14.28], [-3.04, 5.77, 15.38], [-1.01, 9.09, 16.53], [-3.04, 7.43, 17.7], [-1.01, 5.78, 18.89], [-3.04, 9.1, 20.04], [-1.01, 7.44, 21.23], [-3.04, 5.79, 22.39], [-1.01, 9.1, 23.57], [3.04, 4.14, 2.38], [1.01, 0.83, 3.56], [3.04, 2.49, 4.73], [1.01, 4.14, 5.9], [3.04, 0.83, 7.05], [1.01, 2.51, 8.28], [2.99, 4.14, 9.43], [1.02, 0.88, 10.57], [2.96, 2.54, 11.64], [1.01, 4.11, 12.93], [3.02, 2.48, 14.27], [1.01, 0.82, 15.37], [3.03, 4.13, 16.53], [1.01, 2.48, 17.7], [3.04, 0.82, 18.89], [1.01, 4.14, 20.04], [3.04, 2.48, 21.23], [1.01, 0.83, 22.39], [3.04, 4.14, 23.57], [3.04, 9.1, 2.38], [1.01, 5.79, 3.56], [3.04, 7.45, 4.72], [1.01, 9.11, 5.91], [3.05, 5.79, 7.06], [1.02, 7.46, 8.25], [3.04, 9.1, 9.41], [1.01, 5.74, 10.58], [3.05, 7.48, 11.65], [1.01, 9.08, 12.97], [3.04, 7.43, 14.27], [1.01, 5.78, 15.35], [3.04, 9.09, 16.54], [1.02, 7.43, 17.7], [3.04, 5.78, 18.88], [1.01, 9.1, 20.04], [3.04, 7.44, 21.22], [1.01, 5.79, 22.39], [3.04, 9.1, 23.57], [7.09, 9.1, 2.38], [5.06, 5.79, 3.56], [7.09, 7.45, 4.73], [5.07, 9.11, 5.91], [7.08, 5.79, 7.06], [5.06, 7.44, 8.24], [7.13, 9.11, 9.42], [5.07, 5.81, 10.59], [7.18, 7.51, 11.62], [5.06, 9.07, 12.97], [7.08, 7.43, 14.26], [5.06, 5.78, 15.35], [7.08, 9.09, 16.54], [5.06, 7.42, 17.7], [7.08, 5.78, 18.88], [5.06, 9.1, 20.04], [7.08, 7.44, 21.22], [5.06, 5.79, 22.39], [7.09, 9.1, 23.57], [-1.01, 6.61, 2.35], [-3.04, 8.29, 3.58], [-1.01, 4.97, 4.73], [-3.04, 6.64, 5.88], [-1.01, 8.26, 7.09], [-3.03, 9.92, 8.26], [-0.99, 6.6, 9.38], [-3.07, 8.31, 10.6], [-1.02, 5.02, 11.72], [-1.01, 4.97, 14.23], [-3.05, 8.29, 15.34], [-1.01, 6.59, 16.57], [-3.04, 9.89, 17.69], [-1.01, 8.25, 18.86], [-3.04, 6.63, 20.07], [-1.01, 4.97, 21.22], [-3.04, 8.28, 22.37], [-1.01, 6.6, 23.6], [3.04, 1.65, 2.35], [1.01, 3.33, 3.58], [3.04, 0.02, 4.73], [1.01, 1.68, 5.88], [3.03, 3.31, 7.11], [1.02, 4.99, 8.19], [3.05, 1.64, 9.36], [3.01, 0.06, 11.7], [0.99, 1.63, 12.98], [3.02, 0.01, 14.24], [1.0, 3.32, 15.32], [3.03, 1.64, 16.57], [1.01, 4.95, 17.71], [3.03, 3.29, 18.86], [1.01, 1.67, 20.07], [3.04, 0.01, 21.22], [1.01, 3.32, 22.37], [3.04, 1.64, 23.6], [3.04, 6.61, 2.35], [1.01, 8.28, 3.59], [3.04, 4.97, 4.73], [1.01, 6.63, 5.9], [3.04, 8.26, 7.09], [1.01, 9.94, 8.24], [3.02, 6.59, 9.39], [1.02, 8.29, 10.62], [3.05, 5.05, 11.73], [1.03, 6.59, 12.95], [3.03, 5.0, 14.24], [1.02, 8.27, 15.32], [3.04, 6.59, 16.56], [1.01, 9.91, 17.71], [3.04, 8.25, 18.86], [1.01, 6.63, 20.07], [3.04, 4.97, 21.21], [1.01, 8.28, 22.37], [3.04, 6.6, 23.6], [7.09, 6.61, 2.35], [5.06, 8.29, 3.58], [7.09, 4.98, 4.73], [5.07, 6.64, 5.87], [7.09, 8.27, 7.11], [5.06, 9.93, 8.25], [7.07, 6.59, 9.38], [5.1, 8.27, 10.6], [7.11, 5.07, 11.71], [5.06, 6.61, 12.96], [7.1, 5.0, 14.24], [5.06, 8.25, 15.33], [7.09, 6.6, 16.55], [5.06, 9.9, 17.71], [7.08, 8.25, 18.86], [5.06, 6.63, 20.07], [7.09, 4.97, 21.21], [5.06, 8.29, 22.37], [7.09, 6.6, 23.6], [-3.05, 6.61, 12.97]], "top_of_the_easiest_route_A": [[-1.01, 5.8, 0.0], [-3.04, 7.44, 1.31], [-3.04, 7.44, 24.64], [3.04, 0.83, 0.0], [1.01, 2.48, 1.31], [1.01, 2.48, 24.64], [3.04, 5.8, 0.0], [1.01, 7.44, 1.31], [1.01, 7.44, 24.64], [7.09, 5.8, 0.0], [5.06, 7.44, 1.31], [5.06, 7.44, 24.64], [-1.01, 8.28, 0.0], [-3.04, 9.89, 1.26], [-3.04, 9.89, 24.69], [3.04, 3.32, 0.0], [1.01, 4.93, 1.26], [1.01, 4.93, 24.69], [3.04, 8.28, 0.0], [1.01, 9.89, 1.26], [1.01, 9.89, 24.69], [7.09, 8.28, 0.0], [5.06, 9.89, 1.26], [5.06, 9.89, 24.69], [-1.01, 9.16, 2.38], [-3.04, 5.9, 3.55], [-1.02, 7.62, 4.71], [-3.04, 9.34, 5.88], [-1.02, 6.09, 7.04], [-3.05, 7.8, 8.2], [-1.02, 9.52, 9.38], [-3.06, 6.31, 10.55], [-1.12, 8.01, 11.8], [-3.04, 9.7, 12.76], [-0.9, 6.61, 14.1], [-3.04, 5.34, 15.38], [-1.04, 8.51, 16.42], [-3.04, 7.0, 17.64], [-1.01, 5.4, 18.84], [-3.04, 8.78, 20.01], [-1.01, 7.22, 21.19], [-3.04, 5.65, 22.37], [-1.01, 9.03, 23.55], [3.04, 4.2, 2.37], [1.01, 0.94, 3.55], [3.04, 2.66, 4.71], [1.01, 4.36, 5.86], [3.04, 1.13, 7.05], [1.02, 2.81, 8.19], [3.03, 4.56, 9.37], [1.0, 1.26, 10.49], [3.13, 3.01, 11.8], [1.02, 4.55, 12.83], [2.96, 1.63, 14.09], [0.99, 0.27, 15.36], [3.07, 3.56, 16.43], [0.99, 2.01, 17.63], [3.03, 0.44, 18.84], [1.01, 3.84, 20.01], [3.04, 2.26, 21.2], [1.01, 0.69, 22.37], [3.04, 4.07, 23.55], [3.04, 9.16, 2.38], [1.01, 5.9, 3.55], [3.04, 7.62, 4.71], [1.01, 9.33, 5.88], [3.04, 6.09, 7.03], [1.02, 7.77, 8.18], [3.03, 9.52, 9.36], [1.04, 6.23, 10.47], [3.05, 7.99, 11.7], [1.02, 9.53, 12.8], [3.05, 6.63, 14.07], [1.04, 5.23, 15.38], [3.04, 8.56, 16.46], [1.04, 6.97, 17.63], [3.03, 5.41, 18.82], [1.01, 8.8, 20.0], [3.04, 7.22, 21.2], [1.02, 5.65, 22.37], [3.04, 9.03, 23.56], [7.09, 9.16, 2.38], [5.07, 5.9, 3.56], [7.09, 7.62, 4.71], [5.06, 9.34, 5.88], [7.09, 6.08, 7.04], [5.07, 7.81, 8.2], [7.09, 9.51, 9.35], [5.07, 6.3, 10.52], [7.08, 7.98, 11.71], [5.03, 9.73, 12.84], [7.08, 6.65, 14.09], [5.07, 5.11, 15.33], [7.09, 8.55, 16.46], [5.07, 7.0, 17.63], [7.1, 5.4, 18.82], [5.06, 8.79, 20.0], [7.08, 7.22, 21.2], [5.06, 5.65, 22.37], [7.09, 9.03, 23.56], [-1.01, 6.67, 2.36], [-3.04, 8.4, 3.57], [-1.01, 5.15, 4.71], [-3.04, 6.86, 5.87], [-1.02, 8.55, 7.07], [-3.04, 10.29, 8.19], [-1.02, 7.07, 9.38], [-3.05, 8.8, 10.46], [-3.02, 7.61, 13.89], [-1.06, 4.14, 14.12], [-0.96, 6.06, 16.51], [-3.04, 9.47, 17.68], [-1.0, 7.88, 18.79], [-3.04, 6.32, 20.02], [-1.01, 4.74, 21.19], [-3.04, 8.15, 22.36], [-1.01, 6.54, 23.59], [3.04, 1.71, 2.36], [1.01, 3.43, 3.56], [3.04, 0.18, 4.72], [1.01, 1.89, 5.87], [3.04, 3.6, 7.05], [1.01, 5.27, 8.16], [3.04, 2.09, 9.44], [1.03, 3.73, 10.51], [2.98, 0.53, 11.69], [1.01, 2.09, 12.74], [3.06, -0.83, 14.07], [1.02, 2.77, 15.26], [2.98, 1.11, 16.52], [1.02, 4.46, 17.65], [3.03, 2.92, 18.8], [1.01, 1.37, 20.02], [3.04, -0.22, 21.18], [1.01, 3.19, 22.35], [3.04, 1.58, 23.59], [3.04, 6.67, 2.36], [1.01, 8.39, 3.57], [3.04, 5.14, 4.7], [1.01, 6.85, 5.86], [3.03, 8.56, 7.05], [1.01, 10.24, 8.19], [3.06, 7.04, 9.37], [0.99, 8.7, 10.49], [3.03, 5.52, 11.72], [1.05, 7.08, 12.73], [3.02, 4.18, 14.09], [1.03, 7.73, 15.26], [3.08, 6.06, 16.44], [1.01, 9.42, 17.64], [3.04, 7.88, 18.84], [1.02, 6.32, 20.02], [3.04, 4.74, 21.17], [1.01, 8.15, 22.35], [3.04, 6.55, 23.6], [7.09, 6.67, 2.35], [5.06, 8.39, 3.58], [7.09, 5.14, 4.72], [5.07, 6.86, 5.88], [7.1, 8.56, 7.05], [5.06, 10.28, 8.19], [7.1, 7.02, 9.36], [5.06, 8.8, 10.54], [7.1, 5.53, 11.73], [5.06, 7.21, 12.81], [7.11, 4.21, 14.1], [5.06, 7.74, 15.28], [7.05, 6.04, 16.44], [5.06, 9.47, 17.63], [7.08, 7.88, 18.83], [5.06, 6.29, 19.98], [7.09, 4.74, 21.17], [5.06, 8.15, 22.36], [7.09, 6.55, 23.6], [-1.0, 5.52, 11.7]]}, "notes_on_the_results": {"doubts": ["For Ru in place of Ni, with one Ni vacancy, at the boundary: at its highest point along [1-10] the two sides have sheared by 1.0 Å, which one defect couldn't do to a wide boundary, so that barrier may depend on the cell's width.", "For Ru in place of Ni, with one Ni vacancy, at the boundary: its route along [1-10] passes a form with an atom on another element's site, and such routes weren't sought systematically.", "For Ru in place of Ni, with one Ni vacancy, at the boundary: its route along [11-1] passes a form with an atom on another element's site, and such routes weren't sought systematically."]}, "run_times": ["search for forms and paths on the learned potential PET-MAD (175 atoms): 2,264 s on 16 vCPUs (AMD EPYC).", "force constants on the learned potential PET-MAD, from which DFT's optimiser starts, 13 runs (175 atoms): 37 to 331 s each on 8 vCPUs (AMD EPYC, Intel Xeon).", "r²SCAN relaxations of forms, paths and saddles in the DFT code, 15 runs (175 atoms): 10 to 214 s each on one H100.", "search for forms and paths on the learned potential PET-MAD, 12 runs (127 to 175 atoms): 4 to 200 s each on 8 vCPUs (AMD EPYC, Intel Xeon).", "r²SCAN single point, with a search for lower electronic states, in the DFT code, 16 runs (127 to 175 atoms): 34 to 59 s each on one H100.", "PBEsol stresses of the perfect crystal, for its lattice, in the DFT code (2 atoms): 5 s on 16 vCPUs (AMD EPYC).", "PBEsol single point, with a search for lower electronic states, in the DFT code, 7 runs (127 to 175 atoms): 18 to 32 s each on one H100.", "RPBE stresses of the perfect crystal, for its lattice, in the DFT code (2 atoms): 7 s on 16 vCPUs (AMD EPYC).", "RPBE single point, with a search for lower electronic states, in the DFT code, 8 runs (127 to 175 atoms): 18 to 29 s each on one H100.", "r²SCAN single point, with a search for lower electronic states, in the DFT code, 2 runs (128 to 176 atoms): 32 to 45 s each on one H200.", "PBEsol single point, with a search for lower electronic states, in the DFT code, 2 runs (128 to 176 atoms): 20 to 24 s each on one H200.", "RPBE single point, with a search for lower electronic states, in the DFT code (176 atoms): 21 s on one H200.", "r²SCAN relaxations of forms, paths and saddles in the DFT code, 4 runs (127 atoms): 113 to 808 s each on 8 vCPUs (AMD EPYC, AMD EPYC 9755)."]}